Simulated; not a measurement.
{"formula": "MgPd2Cu", "space_group": "I4/mmm", "property": "Bader charges", "method": {"name": "r²SCAN, with Bader's analysis of the density", "program": "our DFT code", "known_error": "In our tests on over 100 crystals, our DFT code's and VASP's mean charges of an element differed by 0.01 e in the median, and by about 0.3 e at most, in perchlorates, where our DFT code's match a calculation with all the electrons."}, "notes": ["A Bader charge is not an oxidation state: in a salt it's usually smaller, and in an alloy it also counts how the atoms share the space.", "Our own script averages the atoms' charges, and gives any maximum of the density on a bond between two like atoms of a non-metal or metalloid to those atoms.", "Electrons between the atoms, as in an electride, count as an atom's unless the density has a maximum there."], "structure": {"cell": {"a": 4.29, "c": 12.338}, "sites": [["Mg", "4e", 0, 0, 0.1275], ["Pd", "4c", 0, 0.5, 0], ["Pd", "4d", 0, 0.5, 0.25], ["Cu", "4e", 0, 0, 0.3771]], "relaxed_in": "r²SCAN", "starting_structure": "a calculated one, made by putting other elements into a structure from the Materials Project or the Crystallography Open Database and relaxing it with the learned potential PET-OMat"}, "values": {"mean_charges_e": {"Mg": 1.6, "Pd": -0.84, "Cu": 0.08}, "mean_basin_volumes_Å3": {"Mg": 5.2, "Pd": 19.7, "Cu": 12.3}}, "ground_state": {"method": "r²SCAN", "program": "our DFT code", "energy_above_hull_meV_per_atom": 0, "magnetic_order": "none"}, "run_times": {"this_property": ["Our DFT code, r²SCAN single point with Bader charges (8 atoms, 800 k-points): 20 s on 4 vCPUs (AMD EPYC)."]}}